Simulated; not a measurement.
{"formula": "CeEuP2", "space_group": "R-3m", "property": "band gap", "method": {"name": "HSE06, without phonons or spin–orbit coupling", "program": "dft", "known_error": "In our tests HSE06 closed several narrow gaps, of up to 0.3 eV, and an optical one of 0.75 eV. A zero can also be false where the real crystal has a lower symmetry."}, "notes": ["The remaining notes are on the crystal's structure and ground state.", "r²SCAN leaves the 4f electron of trivalent Ce at the Fermi level, which can make an insulator a metal. A partly filled 4f shell has several states in r²SCAN, and a calculation can end in one that is up to 0.1 eV per atom above the lowest. r²SCAN can make the volume of a compound of divalent Eu 5% too small.", "r²SCAN+rVV10 can give a metal moments that are too large, or that the real one lacks, and can choose the wrong order."], "caution": "Some of these results are doubtful; see the notes after them.", "values": {"band_gap_eV": 0.0}, "structure": {"cell": {"a": 4.14, "c": 20.258}, "sites": [["Ce", "3a", 0, 0, 0], ["Eu", "3b", 0, 0, 0.5], ["P", "6c", 0, 0, 0.2546]], "relaxed_in": "r²SCAN+rVV10", "starting_structure": "a calculated one from the Alexandria database"}, "ground_state": {"method": "r²SCAN+rVV10", "program": "dft", "energy_above_hull_meV_per_atom": 0, "band_gap_eV": 0.0, "magnetic_order": "ferromagnetic", "kind_of_order_is_decided_in_this_method": false}, "notes_on_the_results": {"notes": ["It isn't counted as a half-metal in HSE06: the minority spin has a gap of 0.62 eV, but the Fermi level lies at or beyond its lower edge.", "HSE06's state is the lower of two that were found with the d or f orbitals filled differently, by 17 meV per atom.", "The remaining notes are on the crystal's structure and ground state.", "The magnetic order is undecided, since the lowest states are too close to rank with confidence.", "r²SCAN puts europium's filled 4f states too high, which often closes a gap, and then makes its magnetic order unreliable. In that functional the crystal's electrons nearly fill whole bands, so the real one may well be a semiconductor."]}, "run_times": {"this_property": ["HSE06 single point with band energies, 2 runs (4 atoms, 196 k-points, bands at 9 k-points, spin-polarised): 5.5 to 5.7 min each on 16 vCPUs (Intel Xeon).", "PBEsol+U single point, 3 runs (4 atoms, 36 k-points, spin-polarised): 8 to 19 s each on 4 vCPUs (Intel Xeon), summing to 35 s.", "PBEsol+U search for the lowest filling of the orbitals (4 atoms, 36 k-points, spin-polarised, light settings): 15 s on 4 vCPUs (Intel Xeon).", "Together these used 3.0 vCPU-hours."]}}